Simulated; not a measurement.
{"formula": "Cs2AgInBr6", "space_group": "Fm-3m", "property": "Bader charges", "method": {"name": "r²SCAN+rVV10, with Bader's analysis of the density", "program": "our DFT code", "known_error": "In our tests on over 100 crystals, our DFT code's and VASP's mean charges of an element differed by 0.01 e in the median, and by about 0.3 e at most, in perchlorates, where our DFT code's match a calculation with all the electrons."}, "notes": ["A Bader charge is not an oxidation state: in a salt it's usually smaller, and in an alloy it also counts how the atoms share the space.", "Our own script averages the atoms' charges, and gives any maximum of the density on a bond between two like atoms of a non-metal or metalloid to those atoms.", "The remaining notes are on the crystal's structure and ground state.", "r²SCAN+rVV10 puts Cu's and Ag's filled d levels too high, so such a compound's gap is typically 1 to 2 eV too narrow, and can close."], "structure": {"cell": {"a": 10.959}, "sites": [["Cs", "8c", 0.25, 0.25, 0.25], ["Ag", "4a", 0, 0, 0], ["In", "4b", 0.5, 0.5, 0.5], ["Br", "24e", 0.255, 0, 0]], "relaxed_in": "r²SCAN+rVV10", "starting_structure": "a calculated one from the Materials Project"}, "values": {"mean_charges_e": {"Cs": 0.86, "Ag": 0.58, "In": 1.5, "Br": -0.63}, "mean_basin_volumes_Å3": {"Cs": 38.6, "Ag": 18.9, "In": 15.2, "Br": 36.3}}, "ground_state": {"method": "r²SCAN+rVV10", "program": "our DFT code", "energy_above_hull_meV_per_atom": 0, "magnetic_order": "none"}, "run_times": {"this_property": ["Our DFT code, r²SCAN+rVV10 single point with Bader charges (10 atoms, 5×5×5 k-mesh): 22 s on 4 vCPUs (Intel Xeon)."]}}